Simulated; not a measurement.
{"property": "migration barrier, by several methods", "host": "Si3N4", "host_structure": "β-phase", "defect": "interstitial Pd", "charge": 0, "unpaired_electrons": 0, "definition": "The highest point of the lowest path that was found on which the guest can travel without end in at least one direction, counted from the defect's lowest form (a form is a relaxed local minimum), at a fixed charge and spin. As for diffusion in equilibrium, the path needn't pass through that form, though a guest that starts there has to get out of it first. The guest may take a host atom's site while that atom stays beside it (within 3.3 Å for the lowest form, unless the path has a lower one, and about 4.3 Å on the way, or 0.3 Å more in the larger cell). It leaves out the energy to form the defect, and any trapping at others. That path is r²SCAN's, for travel along [0 0 1]. A rough first look in r²SCAN tried the charges +2, +1 and 0. This one was taken as the lowest of those over part of the gap. It needn't be the stable one at a given Fermi level.", "in_every_method": "The structures are r²SCAN's, in fixed supercells on the host's r²SCAN lattice, and the other methods' values are at those. A method shares the doubts of those that it builds on. There is no zero-point, thermal or spin–orbit term, and the two functionals have no added dispersion term. The values are for supercells with no spin polarisation, and a state with opposite moments on two parts of the defect can be lower.", "check_against_measurements": "Only the two functionals were set against measurements of anything like this defect. The search can miss a lower form or path, which no later method would mend, and a measured barrier can include trapping or be along a harder direction.", "methods": [{"method": "r²SCAN", "program": "dft", "how": "Plane-wave PAW DFT, on the host's r²SCAN lattice, with the supercell fixed and all atoms free. Forms were relaxed from many starts and joined by climbing-image elastic bands, in r²SCAN at 420 eV, in 126 sites with one mean-value k-point. The search then went on from its low forms and hops in 280 sites with the Γ point. In all it took 58 relaxations and 26 bands in r²SCAN. r²SCAN's barrier is from single points on the deciding structures, at 520 eV with one mean-value k-point. Those runs were made earlier, and aren't among the times below.", "known_error": "It missed 10 loosely measured barriers of interstitials, most in nitrides, by 0.43 eV on average (at worst 1.15 too low).", "barrier_eV": 0.27}, {"method": "HSE06", "program": "dft", "how": "r²SCAN's value, plus the change from r²SCAN to HSE06 in self-consistent single points, in 126 sites at 520 eV with one mean-value k-point.", "known_error": "With its own structures it did about as well as r²SCAN on those.", "barrier_eV": 0.24}, {"method": "RPA+ on r²SCAN's orbitals", "program": "dft", "how": "r²SCAN's value, plus the change from r²SCAN to exact exchange with random-phase correlation and a local short-range correction, evaluated once on r²SCAN's orbitals. That is for the whole cell of 126 sites at 500 eV, without the cores' correlation, at the one k-point (½, ½, 0).", "known_error": "It wasn't checked on this sort of defect, and was no nearer than r²SCAN to other guests' measured barriers. Another k-point moved its change by up to 0.24 eV in a test with a small gap, and by 0.03 or less in four others.", "barrier_eV": 0.23, "each_run_with_its_scf": ["23.9 minutes on 32 vCPUs, with 25 GiB", "24.2 minutes on 32 vCPUs, with 25 GiB"]}, {"method": "RPA+ on HSE06's orbitals", "program": "dft", "how": "HSE06's value, plus the change from HSE06 to exact exchange with random-phase correlation and a local short-range correction, evaluated once on HSE06's orbitals. That is for the whole cell of 126 sites at 500 eV, without the cores' correlation, at the one k-point (½, ½, 0).", "known_error": "It wasn't checked on this sort of defect, and was no nearer than r²SCAN to other guests' measured barriers. Other k-points moved its change by up to 0.05 eV in five hops in Si and Ge.", "barrier_eV": 0.23, "each_run_with_its_scf": ["34.1 minutes on 32 vCPUs, with 32 GiB", "28.4 minutes on 32 vCPUs, with 32 GiB"]}, {"method": "CCSD(T) embedded in RPA+", "program": "dft", "how": "The value in RPA+ on HSE06's orbitals, plus the change when coupled cluster with singles, doubles and perturbative triples replaces it for 66 electrons on and around 1 Pd, 6 N and 6 Si, in the same cell and at the same k-point. It keeps about 8 to 11 virtual natural orbitals for each occupied one, with an MP2 correction for more. The rest of the crystal stays in RPA+.", "known_error": "It wasn't checked on this sort of defect, and was no nearer than r²SCAN to other guests' measured barriers. A larger region or more virtual orbitals moved it by up to 0.03 eV in five simple closed-shell hops.", "barrier_eV": 0.22, "each_run_with_its_scf_and_rpa": ["76.3 minutes on 32 vCPUs, with 42 GiB", "77.5 minutes on 32 vCPUs, with 42 GiB"]}], "warnings_in_those_runs": {"correlation_precision": "With these settings, the correlated method runs partly below double precision."}, "structures": {"about": "r²SCAN's places in the smaller cell, in Å, of the atoms near the change, at the minimum and then at the saddle, where like atoms are paired by nearness. The saddle needn't lie beside the minimum, so the arrows needn't show a single hop, and an atom's periodic image may be nearer to the guest than the place that is shown. A star marks CCSD(T)'s region.", "unit_cell_ang": [[7.605, 0.0, 0.0], [-3.803, 6.587, 0.0], [0.0, 0.0, 2.906]], "supercell_ang": [[0.0, 0.0, 8.717], [0.0, 13.173, 0.0], [-11.408, -6.587, 0.0]], "atoms": ["Pd* 0.00 0.00 0.00 → 0.00 0.00 -0.72", "N* -1.39 -1.99 0.00 → -1.40 -2.03 0.01", "N* 2.42 -0.21 0.00 → 2.46 -0.20 0.01", "N* -1.03 2.20 0.00 → -1.05 2.23 0.01", "N* 1.40 2.03 -1.47 → 1.41 2.03 -1.46", "N* 1.05 -2.22 -1.47 → 1.05 -2.23 -1.46", "N* -2.45 0.20 -1.47 → -2.46 0.21 -1.46", "Si* 0.23 -2.67 0.00 → 0.22 -2.68 0.01", "Si* -2.43 1.14 0.00 → -2.43 1.16 0.01", "Si* 2.20 1.54 0.00 → 2.22 1.53 0.01", "Si* -0.21 2.69 -1.46 → -0.22 2.69 -1.45", "Si* -2.22 -1.52 -1.46 → -2.22 -1.53 -1.45", "Si* 2.43 -1.16 -1.46 → 2.43 -1.15 -1.45", "N 1.05 -2.22 1.47 → 1.03 -2.18 1.46", "N -2.45 0.20 1.47 → -2.41 0.20 1.46", "N 1.40 2.03 1.47 → 1.38 1.99 1.46", "Si -2.22 -1.52 1.47 → -2.22 -1.53 1.46", "Si 2.43 -1.16 1.47 → 2.43 -1.16 1.46", "Si -0.21 2.69 1.47 → -0.21 2.69 1.46", "N -1.02 2.17 -2.90 → -1.03 2.19 -2.90", "N -1.37 -1.97 -2.90 → -1.38 -1.98 -2.90", "N 2.39 -0.20 -2.90 → 2.41 -0.20 -2.90"]}, "run_times": ["r²SCAN single point, in the DFT code, 2 runs (127 atoms): 11 to 12 s each on 16 vCPUs (AMD EPYC).", "HSE06 single point, in the DFT code, 2 runs (127 atoms): 46 to 60 s each on 16 vCPUs (AMD EPYC).", "RPA+ single point on r²SCAN's orbitals, in the DFT code, 2 runs (127 atoms): 1,435 to 1,455 s each on 32 vCPUs (AMD EPYC).", "RPA+ single point on HSE06's orbitals, in the DFT code, 2 runs (127 atoms): 1,708 to 2,047 s each on 32 vCPUs (AMD EPYC).", "CCSD(T) within RPA+ single point on HSE06's orbitals, in the DFT code, 2 runs (127 atoms): 4,578 to 4,654 s each on 32 vCPUs (AMD EPYC)."]}